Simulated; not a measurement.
{"reaction": "Bi(OEt)3 + NH3 → Bi(NH2)(OEt)2 + EtOH", "what": "Exchange of OEt in triethoxobismuth with NH3, in the gas", "ligands": {"OEt": "ethoxo", "NH2": "amido"}, "about": "Each species is calculated as one uncharged molecule in vacuum, in its lowest form found, whatever its form in a real solid, liquid or vapour. Molecules are chosen to fill series, and some have never been made.", "series": ["Exchange of OEt in M(OEt)3 with NH3, in the gas", "Exchange of X in BiX3 with NH3, in the gas"], "method": {"program": "The DFT code, in Gaussian basis sets, with all electrons and scalar relativity (X2C).", "structures": "Shapes, conformers and spins were searched with the learned potential OrbMol-v2. The lowest few of each spin were then relaxed in PBE0-D3(BJ), which also gave the harmonic vibrations. That used x2c-TZVPPall on C and H, and the energies' basis on other atoms.", "energies": "Single points on those structures, each with a search for lower electronic states, in x2c-TZVPPall (quadruple zeta from K on) with added diffuse functions, and with no counterpoise correction. Open shells are unrestricted, and so is a singlet where that lowers it. Each species has the spin that is lowest in ωB97M-V, which is the main method. ωB97M(2) is a double hybrid.", "CCSD(T)": "On restricted Hartree–Fock orbitals, in x2c-TZVPPall, plus MP2's change on going to x2c-QZVPPall with added diffuse functions. Hf to Hg instead have cc-pwCVTZ-PP and cc-pwCVQZ-PP, with core potentials. The valence is correlated, with any shells just under it, and the rest is frozen. It isn't extrapolated to a complete basis.", "thermal_terms": "An ideal gas at 1 bar, of rigid rotors with PBE0-D3(BJ)'s unscaled harmonic vibrations. The entropy of modes under about 100 cm⁻¹ is damped by Grimme's formula. Only one conformer counts, so entropies and free energies of floppy molecules are rough. All the methods share these terms, and the spin–orbit shift.", "charges_and_bond_orders": "Intrinsic charges and spin populations come from the DFT code's own form of intrinsic atomic orbitals, and bond orders are Wiberg–Mayer indices in similar orbitals.", "spin_orbit_coupling": "Its shift is that of self-consistent two-component PBE0, in a triple-zeta basis with spin–orbit core potentials on heavy atoms. A light degenerate radical has its first-order lowering instead, and a free F, Cl or Br atom has its hydride's shift plus that lowering (an atom's from the DFT code's built-in PBE atom)."}, "check_against_measurements": "This reaction counts as unchecked, as the check had too few cases like it. On 30 measured exchange enthalpies (nearly all the mean, per ligand, of replacing all of a centre's halides, methyls or hydrides with HF or water), ωB97M-V is off by a mean of 5 kJ/mol (11%), and passes the marks that were set beforehand.", "check_of_the_search": "Of 139 random reactions that were searched again, with 2.5 times the effort and other random starts, 0 of 263 species and 2 of 32 saddles came out over 4 kJ/mol lower. The largest fall in a barrier was 41 kJ/mol (13%). The reaction enthalpies moved by a mean of 0.1 kJ/mol (0.04%). That leaves out 1 whose repeat hadn't ended.", "products_less_reactants": {"enthalpy_at_298_K_kJ_per_mol": {"ωB97M-V": 35.8, "PBE0-D3(BJ)": 32.5, "r²SCAN-D4": 37.6, "ωB97M(2)": 38.4, "CCSD(T)": 36.9}, "agreement": "The 5 values agree on its sign. They span 6 kJ/mol, or 16% of ωB97M-V's.", "its_parts_kJ_per_mol": {"ωB97M-V electronic energy": 38.8, "spin–orbit shift": -2.0, "PBE0-D3(BJ) zero-point energy": 1.8, "heating to 298 K": -2.8}, "PBE0-D3(BJ)_entropy_at_298_K_J_per_mol_K": 27, "ωB97M-V_Gibbs_energy_at_1_bar_kJ_per_mol": {"298 K": 28, "500 K": 21, "700 K": 13}, "D3(BJ)_dispersion's_part_of_PBE0's_value_kJ_per_mol": 6.1}, "barrier": {"path": "One step, in the reactant's spin, in which one molecule of the co-reactant binds to the centre, and passes a hydrogen to the leaving ligand's donor atom. No other mechanism was searched, and one may be faster. Any complex of the two reactants isn't calculated here. Where a Lewis acid meets a base such as NH3 or H2O, the barrier from their complex can be higher by 100 kJ/mol or more.", "search": "It's the lowest found in 48 tries with the learned potential OrbMol-v2, refined in PBE0-D3(BJ). Only the potential's own saddle, which lies close by, was followed downhill to both sides.", "check_against_measurements": "This kind of step is unchecked, as the check had no such case. A check on 9 measured activation energies (of β-hydride elimination from alkyls of B, Al and Ga, and of the decay of SiH4, Si2H6 and GeH4) missed its marks, as only 5 gave a saddle in PBE0. With ωB97M-V added for such saddles, 9 of the same cases give one, and ωB97M-V is off by a mean of 10 kJ/mol (6.3%), and most on Si2H6, whose saddle lies under its products. Its changes between like molecules are 83% off, and too few are clear for a verdict.", "notes": ["In enthalpy the saddle lies below the separate products, so parting those takes more than this barrier."], "from_the_separate_reactants_to_the_saddle_without_tunnelling": {"enthalpy_at_298_K_kJ_per_mol": {"ωB97M-V": 34.7, "PBE0-D3(BJ)": 22.6, "r²SCAN-D4": 20.0, "ωB97M(2)": 37.9, "CCSD(T)": 36.8}, "agreement": "The 5 values agree on its sign. They span 18 kJ/mol, or 52% of ωB97M-V's.", "its_parts_kJ_per_mol": {"ωB97M-V electronic energy": 40.3, "spin–orbit shift": 1.6, "PBE0-D3(BJ) zero-point energy": -2.4, "heating to 298 K": -4.8}, "PBE0-D3(BJ)_entropy_at_298_K_J_per_mol_K": -162, "ωB97M-V_Gibbs_energy_at_1_bar_kJ_per_mol": {"298 K": 83, "500 K": 117, "700 K": 150}, "D3(BJ)_dispersion's_part_of_PBE0's_value_kJ_per_mol": -9.1}, "saddle_in_PBE0-D3(BJ)": {"imaginary_wavenumber_cm⁻¹": 868, "breaking": [{"bond": "N–H", "length_Å": 1.201, "order": 0.53}, {"bond": "Bi–O", "length_Å": 2.391, "order": 0.32}], "forming": [{"bond": "O–H", "length_Å": 1.291, "order": 0.34}, {"bond": "Bi–N", "length_Å": 2.268, "order": 0.59}], "moving_hydrogen's_intrinsic_charge_e": 0.34, "centre's_intrinsic_charge_e": 1.44, "atoms_Å": "Bi 0.000 0.000 0.000; C 0.697 3.693 -0.792; C -0.614 3.122 -1.292; O -0.511 1.749 -1.548; H 0.964 3.246 0.169; H 0.623 4.773 -0.648; H 1.499 3.494 -1.506; H -0.905 3.638 -2.217; H -1.398 3.322 -0.549; C -1.859 1.616 3.500; C -0.647 1.121 2.746; O -0.857 1.290 1.361; H -2.055 2.663 3.263; H -2.743 1.034 3.232; H -1.704 1.528 4.578; H 0.239 1.692 3.058; H -0.458 0.070 2.996; C -1.763 -2.798 2.871; C -1.835 -1.943 1.624; O -0.551 -1.692 1.129; H -1.257 -3.741 2.655; H -2.763 -3.018 3.251; H -1.201 -2.285 3.654; H -2.364 -1.006 1.861; H -2.441 -2.461 0.865; N -1.991 -0.047 -1.086; H -1.550 0.983 -1.517; H -2.190 -0.800 -1.730; H -2.748 0.042 -0.420"}}, "rates": {"method": "Transition-state theory for this one path, with no tunnelling or recrossing, for a free precursor molecule in 100 Pa of the co-reactant. It's capped where the step or its reverse would outrun the collisions of hard spheres 5 Å across. Where the two bind by over about 90 kJ/mol, most of the precursor can be held as their complex, and reacts more slowly than this. It's the forward rate alone, in the high-pressure limit, so a small molecule at a reactor's pressure can be far slower, and a surface far faster. The rates aren't checked against measurements, and an error of 10 kJ/mol changes one 8-fold at 300 °C. The methods share their entropies, whose error can be tenfold too, and isn't in the spread.", "200 °C": {"log10_of_the_rate_per_s": {"ωB97M-V": -2.4, "PBE0-D3(BJ)": -1.1, "r²SCAN-D4": -0.8, "ωB97M(2)": -2.7, "CCSD(T)": -2.6}, "spread_across_methods_in_powers_of_ten": 2.0, "in_ωB97M-V": {"set_by": "the saddle", "ΔH_kJ_per_mol": 35, "log10_of_the_prefactor_of_exp(−ΔH/RT)_per_s": 1.5}}, "300 °C": {"log10_of_the_rate_per_s": {"ωB97M-V": -1.7, "PBE0-D3(BJ)": -0.6, "r²SCAN-D4": -0.3, "ωB97M(2)": -1.9, "CCSD(T)": -1.8}, "spread_across_methods_in_powers_of_ten": 1.6, "in_ωB97M-V": {"set_by": "the saddle", "ΔH_kJ_per_mol": 36, "log10_of_the_prefactor_of_exp(−ΔH/RT)_per_s": 1.6}}, "400 °C": {"log10_of_the_rate_per_s": {"ωB97M-V": -1.1, "PBE0-D3(BJ)": -0.2, "r²SCAN-D4": 0.0, "ωB97M(2)": -1.4, "CCSD(T)": -1.3}, "spread_across_methods_in_powers_of_ten": 1.4, "in_ωB97M-V": {"set_by": "the saddle", "ΔH_kJ_per_mol": 37, "log10_of_the_prefactor_of_exp(−ΔH/RT)_per_s": 1.7}}}, "species": [{"species": "Bi(OEt)3", "name": "triethoxobismuth", "formula": "C6H15BiO3", "spin": "singlet", "starts_relaxed": {"by the learned potential": 64, "by DFT, until clearly higher": 3}, "in_PBE0-D3(BJ)": {"bonds_to_the_centre": [{"ligand": "OEt", "count": 2, "distances_Å": {"Bi–O": 2.055}, "bond_order": 0.74, "relaxed_force_constant_N_per_m": 265, "ligand's_intrinsic_charge_e": -0.49}, {"ligand": "OEt", "count": 1, "distances_Å": {"Bi–O": 2.044}, "bond_order": 0.77, "relaxed_force_constant_N_per_m": 271, "ligand's_intrinsic_charge_e": -0.48}], "angles_degrees": {"O–Bi–O": [94, 96, 100]}, "centre's_charge_e": {"intrinsic": 1.47, "Bader": 1.81}, "dipole_moment_D": 1.07, "highest_filled_level_eV": -7.34, "orbital_gap_eV": 6.52, "zero_point_energy_kJ_per_mol": 550.2, "entropy_at_298_K_J_per_mol_K": 525, "strongest_harmonic_infrared_bands_[cm⁻¹,km/mol]": [[1088, 216], [1121, 111], [1137, 172], [1409, 98], [2995, 109]], "atoms_Å": "Bi 0.000 0.000 0.000; C -1.670 3.703 -1.586; C -1.703 2.378 -0.861; O -0.399 1.835 -0.834; H -1.000 4.400 -1.080; H -2.669 4.145 -1.620; H -1.315 3.569 -2.609; H -2.394 1.690 -1.364; H -2.082 2.523 0.159; C -1.569 2.221 3.231; C -0.345 1.808 2.445; O -0.532 0.510 1.922; H -2.448 2.258 2.585; H -1.766 1.507 4.033; H -1.426 3.210 3.674; H -0.153 2.538 1.648; H 0.535 1.810 3.101; C -3.096 -1.811 1.450; C -2.946 -0.747 0.387; O -1.774 -0.942 -0.380; H -3.077 -2.806 1.001; H -4.043 -1.690 1.982; H -2.285 -1.737 2.176; H -2.954 0.241 0.859; H -3.790 -0.781 -0.311"}}, {"species": "NH3", "name": "ammonia", "formula": "H3N", "smiles": "N", "spin": "singlet"}, {"species": "Bi(NH2)(OEt)2", "name": "amidodiethoxobismuth", "formula": "C4H12BiNO2", "spin": "singlet", "starts_relaxed": {"by the learned potential": 44, "by DFT, until clearly higher": 3}, "in_PBE0-D3(BJ)": {"bonds_to_the_centre": [{"ligand": "NH2", "count": 1, "distances_Å": {"Bi–N": 2.111}, "bond_order": 0.9, "relaxed_force_constant_N_per_m": 231, "ligand's_intrinsic_charge_e": -0.36}, {"ligand": "OEt", "count": 2, "distances_Å": {"Bi–O": 2.062}, "bond_order": 0.73, "relaxed_force_constant_N_per_m": 263, "ligand's_intrinsic_charge_e": -0.49}], "angles_degrees": {"N–Bi–O": [87, 101], "O–Bi–O": [98]}, "centre's_charge_e": {"intrinsic": 1.36, "Bader": 1.69}, "dipole_moment_D": 0.96, "highest_filled_level_eV": -7.25, "orbital_gap_eV": 6.29, "zero_point_energy_kJ_per_mol": 432.1, "entropy_at_298_K_J_per_mol_K": 474, "strongest_harmonic_infrared_bands_[cm⁻¹,km/mol]": [[517, 86], [530, 133], [1094, 166], [1130, 234], [3124, 80]], "atoms_Å": "Bi 0.000 0.000 0.000; N -1.434 -1.150 1.039; H -2.306 -1.130 0.521; H -1.619 -0.808 1.974; C -1.237 1.693 -3.123; C -0.733 0.280 -2.918; O -1.154 -0.265 -1.688; H -0.836 2.364 -2.360; H -2.326 1.718 -3.059; H -0.940 2.070 -4.104; H 0.365 0.263 -3.014; H -1.118 -0.374 -3.708; C -2.138 3.750 0.416; C -1.979 2.250 0.512; O -0.609 1.922 0.464; H -1.601 4.244 1.228; H -1.736 4.117 -0.530; H -3.192 4.031 0.476; H -2.528 1.767 -0.307; H -2.425 1.891 1.450"}}, {"species": "EtOH", "name": "ethanol", "formula": "C2H6O", "smiles": "CCO", "spin": "singlet"}], "run_times": ["search over shapes, conformers and spins, with the learned potential OrbMol-v2, 4 runs (4 to 25 atoms): 11 to 489 s each on 4 vCPUs (AMD EPYC).", "PBE0-D3(BJ) relaxations and vibrations, in the DFT code (25 atoms): 447 s on 16 vCPUs (AMD EPYC).", "single points in four functionals, with PBE0's charges and bond orders, in the DFT code, 2 runs (25 to 29 atoms): 149 to 169 s each on 16 vCPUs (AMD EPYC).", "PBE0-D3(BJ) relaxations and vibrations, in the DFT code, 2 runs (4 to 9 atoms): 7 to 13 s each on 4 vCPUs (AMD EPYC).", "single points in four functionals, with PBE0's charges and bond orders, in the DFT code, 2 runs (4 to 9 atoms): 15 to 28 s each on 4 vCPUs (AMD EPYC).", "PBE0-D3(BJ) relaxations and vibrations, in the DFT code (20 atoms): 614 s on 8 vCPUs (AMD EPYC).", "single points in four functionals, with PBE0's charges and bond orders, in the DFT code (20 atoms): 173 s on 8 vCPUs (AMD EPYC).", "PBE0 single points without and with spin–orbit coupling, in the DFT code, 3 runs (20 to 29 atoms): 20 to 47 s each on 8 vCPUs (AMD EPYC).", "CCSD(T) in a triple-zeta basis, and MP2 in a quadruple-zeta one, in the DFT code (25 atoms): 35 s on one H100.", "PBE0 single points without and with spin–orbit coupling, in the DFT code, 2 runs (4 to 9 atoms): 3 to 4 s each on 4 vCPUs (AMD EPYC).", "CCSD(T) in a triple-zeta basis, and MP2 in a quadruple-zeta one, in the DFT code (4 atoms): 3 s on 4 vCPUs (AMD EPYC).", "CCSD(T) in a triple-zeta basis, and MP2 in a quadruple-zeta one, in the DFT code (20 atoms): 378 s on 32 vCPUs (AMD EPYC).", "CCSD(T) in a triple-zeta basis, and MP2 in a quadruple-zeta one, in the DFT code (9 atoms): 7 s on 8 vCPUs (AMD EPYC).", "search for the saddle point, with the learned potential OrbMol-v2 (29 atoms): 1,957 s on 4 vCPUs (AMD EPYC).", "PBE0-D3(BJ) saddle search and vibrations, in the DFT code (29 atoms): 321 s on 16 vCPUs (AMD EPYC).", "CCSD(T) in a triple-zeta basis, and MP2 in a quadruple-zeta one, in the DFT code (29 atoms): 54 s on one H200."]}